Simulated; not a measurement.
{"material": "amorphous SiO₂/largely crystalline HfO₂ with an oxide layer of 75% Cs and 25% Ga", "family": "dipole layers between amorphous silica and largely crystalline hafnia", "design": {"dopant": "Ga", "codopant": "Cs", "share": 75}, "added_cations_1e14_per_cm2": {"Cs": 5.44, "Ga": 1.81}, "method": "Learned potentials made this structure. NEP89 quenched the two films, and PET-MAD relaxed them, and then, with every mass set to 25 u, melted the middle of the stack at 5000 K, held it at 3200 K for 4.5 ps, cooled it to 1400 K in 9 ps and then to 100 K, and relaxed it. r²SCAN at 500 eV (PAW, Γ point, dipole correction) then relaxed it for up to 12 steps, towards 0.12 eV/Å. Atoms tagged 0 stayed where the potentials put them, and those tagged 2 moved as one body. The undoped stacks' and crystalline oxides' values were calculated beforehand in the DFT code, with the same PAW files. A threshold shift is the vacuum step of a blank, which is the same stack with a layer of HfO₂, less this stack's.", "check_against_measurements": "This method missed its check: for six elements, differences between mean shifts were 0.32 V off, where 0.25 was allowed and predicting no change gives 0.44. That supports a large change's direction, and not its size. The other quantities are unchecked. No measured shift was compared for Cs. No measured shift was compared for Ga.", "limits": "There is no silicon channel, gate metal or fixed charge, and the layer was put at the interface by hand. The potentials have no explicit long-range electrostatics. PET-MAD's energies favour large dipoles more than r²SCAN's do, so it probably exaggerates differences between layers. The slab's free faces can set its gap. The melt's height is fixed by an assumed volume for each oxide, which the added thickness mostly repeats.", "note": "This is one small glass. Its step scatters from glass to glass by 0.6 to 1.2 V, depending on the layer, so only the mean of many is a prediction. A state's shares are as the DFT code divides it among the atoms, and another division would give other shares.", "zero_of_the_shifts": "The blank only adds HfO₂ to HfO₂, which should shift nothing, yet its vacuum step lies 0.26 ± 0.05 V from that of the stack with no layer, for an unknown cause. So the zero of these shifts is unsure by about that much, and those from the blank were mostly more negative than the measured ones.", "threshold_shift_of_all_cells_V": {"mean": -1.679, "standard_error": 0.126, "cells": 123, "mean_from_the_stack_with_no_layer": -1.419}, "r2SCAN": {"vacuum_step_hafnia_less_silica_eV": -0.483, "slab_gap_eV": 4.067, "highest_filled_state_shares": {"O": 0.93, "Si": 0.01, "Hf": 0.02, "Cs": 0.02, "Ga": 0.01}, "lowest_empty_state_shares": {"O": 0.43, "Si": 0.03, "Hf": 0.14, "Cs": 0.39, "Ga": 0.01}, "threshold_shift_V": -0.619, "largest_force_left_eV_per_angstrom": 0.182, "dopants": {"Cs": {"effective_coordination_number": 5.58, "oxygen_bond_angstrom": 3.116, "share_of_its_oxygens_on_Si": 0.58, "share_of_its_oxygens_on_Hf": 0.38}, "Ga": {"effective_coordination_number": 3.95, "oxygen_bond_angstrom": 1.848, "share_of_its_oxygens_on_Si": 0.14, "share_of_its_oxygens_on_Hf": 0.71}}, "Si_O_Si_bridges": 46, "oxygens_on_one_Si": 4, "O_O_bonds": 0}, "structure_from_the_learned_potentials": {"cell_angstrom": [10.5, 10.5, 30.0], "elements": "O Si O Si O O Si Si O Si O Si O O O O Si O O O O Si Si O O O Si O O O O O Si O O O O Si O O O O Si O O Si Si Si O O O Si O O Si O O O O O O Si Si O O O O O Si Si Si Si O O O O O Hf O Hf O Hf O O O O Hf O O O Hf O O O Hf Hf O O O O O Hf O O O Hf O O O O O Hf Hf Hf Hf Hf Hf O O Hf O O O O Hf Hf O Hf O O Hf O Hf O O O O Hf Hf Hf O O O O O Cs Cs Ga O Cs O Cs O Ga Cs O Cs O", "tags": "11000111100000111010100001100110101010001001010000001100100111111111110012121112111122121221121111122122122212211212212221221212222211112212121111111111111111", "positions_angstrom": [[9.36, 2.199, 12.24], [6.176, 2.583, 11.032], [5.775, 4.204, 5.533], [0.482, 7.724, 6.176], [7.397, 4.171, 7.543], [2.666, 3.677, 9.913], [5.77, 10.085, 11.008], [3.9, 6.683, 11.614], [6.474, 7.518, 14.32], [7.151, 4.893, 6.096], [1.87, 5.605, 8.412], [2.647, 4.184, 8.422], [4.549, 8.046, 6.434], [10.038, 4.964, 7.408], [6.963, 2.51, 9.628], [9.016, 4.833, 12.129], [6.461, 6.442, 9.752], [0.224, 9.252, 5.632], [7.542, 7.672, 9.733], [6.677, 8.81, 7.547], [5.909, 9.261, 12.379], [1.114, 0.074, 6.085], [10.056, 5.0, 5.777], [2.691, 8.866, 8.337], [0.391, 0.531, 7.453], [1.434, 0.352, 13.035], [3.462, 3.684, 11.291], [0.072, 7.45, 7.752], [1.223, 1.496, 5.304], [10.071, 6.023, 9.897], [1.079, 2.034, 10.931], [8.544, 4.627, 5.272], [3.133, 9.091, 9.91], [0.797, 4.043, 5.296], [5.52, 1.136, 11.349], [3.434, 2.932, 5.588], [7.104, 10.109, 10.064], [5.918, 7.465, 7.065], [4.088, 4.281, 7.687], [10.306, 6.548, 5.294], [3.25, 5.192, 11.941], [8.363, 1.619, 7.638], [0.286, 5.98, 8.432], [9.574, 3.528, 9.947], [2.669, 10.062, 6.138], [8.496, 3.445, 12.929], [9.507, 0.617, 8.26], [7.537, 9.067, 8.893], [5.611, 6.534, 8.358], [2.092, 7.518, 6.124], [8.942, 9.605, 8.365], [4.738, 3.371, 6.49], [7.002, 3.103, 12.317], [9.627, 0.947, 9.837], [7.131, 2.637, 8.028], [1.788, 3.089, 7.55], [3.136, 2.343, 12.155], [5.706, 2.26, 7.261], [6.842, 6.506, 6.128], [4.408, 9.324, 14.643], [4.728, 9.385, 9.977], [10.024, 2.201, 10.759], [5.32, 8.388, 13.708], [7.477, 5.216, 10.044], [5.016, 3.676, 10.894], [2.914, 7.663, 10.727], [5.352, 6.508, 10.914], [2.49, 10.381, 10.66], [2.059, 1.064, 11.792], [9.01, 4.94, 10.51], [1.808, 2.898, 5.912], [3.081, 8.616, 6.772], [3.806, 5.472, 19.181], [2.045, 9.078, 24.724], [0.222, 0.37, 19.036], [5.545, 9.075, 24.72], [7.386, 5.606, 19.009], [0.342, 6.969, 20.571], [0.197, 5.618, 19.025], [3.796, 2.678, 24.286], [2.19, 2.864, 20.527], [3.764, 1.57, 20.628], [7.468, 0.355, 19.1], [9.095, 8.072, 20.926], [3.798, 4.148, 22.895], [7.298, 4.146, 22.904], [9.058, 4.248, 19.564], [2.054, 6.634, 24.668], [7.472, 8.332, 18.986], [0.295, 4.15, 22.907], [7.295, 2.673, 24.29], [2.401, 9.558, 17.056], [5.52, 0.286, 20.941], [9.045, 6.634, 24.675], [7.328, 6.929, 20.599], [0.34, 1.69, 20.546], [5.532, 9.753, 17.288], [3.61, 0.987, 18.747], [1.968, 5.574, 21.046], [2.049, 3.826, 24.716], [7.299, 1.421, 22.704], [5.752, 9.481, 19.203], [3.804, 6.676, 22.71], [0.288, 1.424, 22.709], [2.393, 3.569, 17.508], [5.548, 5.265, 23.192], [0.293, 9.396, 22.91], [7.298, 6.674, 22.713], [9.052, 2.789, 20.978], [3.794, 9.396, 22.903], [9.043, 3.825, 24.724], [1.874, 4.393, 19.206], [5.7, 4.383, 19.234], [3.797, 7.927, 24.296], [3.805, 6.999, 20.559], [0.295, 7.929, 24.303], [9.045, 5.266, 23.2], [2.065, 0.292, 20.964], [5.547, 1.382, 24.656], [7.296, 7.926, 24.3], [3.794, 1.421, 22.704], [9.089, 0.296, 21.092], [7.298, 9.393, 22.906], [5.547, 6.632, 24.669], [1.984, 9.536, 19.012], [0.294, 2.678, 24.294], [5.654, 5.523, 21.054], [5.546, 0.01, 23.187], [0.298, 6.676, 22.718], [9.043, 9.077, 24.728], [2.044, 0.013, 23.193], [5.543, 3.824, 24.716], [9.112, 9.531, 19.52], [2.017, 8.066, 20.643], [0.146, 3.116, 19.057], [9.039, 5.536, 21.097], [2.044, 1.386, 24.66], [9.044, 0.013, 23.194], [7.288, 1.706, 20.561], [2.048, 5.266, 23.194], [5.397, 2.814, 20.49], [9.042, 1.383, 24.667], [5.181, 3.533, 17.534], [5.636, 8.004, 20.746], [0.22, 8.369, 18.91], [5.254, 4.63, 14.574], [7.151, 1.59, 16.357], [4.04, 10.099, 16.297], [7.458, 3.108, 19.049], [8.173, 6.882, 16.372], [8.527, 3.553, 14.482], [9.404, 9.086, 11.929], [4.133, 7.363, 13.05], [3.758, 2.366, 17.373], [0.813, 2.03, 15.45], [3.902, 1.39, 15.878], [1.688, 8.386, 14.499], [3.858, 8.623, 19.194]]}, "structure_after_r2SCAN": {"cell_angstrom": [10.5, 10.5, 30.0], "elements": "O Si O Si O O Si Si O Si O Si O O O O Si O O O O Si Si O O O Si O O O O O Si O O O O Si O O O O Si O O Si Si Si O O O Si O O Si O O O O O O Si Si O O O O O Si Si Si Si O O O O O Hf O Hf O Hf O O O O Hf O O O Hf O O O Hf Hf O O O O O Hf O O O Hf O O O O O Hf Hf Hf Hf Hf Hf O O Hf O O O O Hf Hf O Hf O O Hf O Hf O O O O Hf Hf Hf O O O O O Cs Cs Ga O Cs O Cs O Ga Cs O Cs O", "tags": "11000111100000111010100001100110101010001001010000001100100111111111110012121112111122121221121111122122122212211212212221221212222211112212121111111111111111", "positions_angstrom": [[9.23, 2.181, 12.222], [6.15, 2.648, 10.99], [5.775, 4.204, 5.533], [0.482, 7.724, 6.176], [7.397, 4.171, 7.543], [2.596, 3.679, 9.923], [5.784, 10.162, 10.912], [3.959, 6.72, 11.628], [6.953, 7.424, 13.787], [7.151, 4.893, 6.096], [1.87, 5.605, 8.412], [2.647, 4.184, 8.422], [4.549, 8.046, 6.434], [10.038, 4.964, 7.408], [6.994, 2.536, 9.622], [9.052, 4.845, 12.081], [6.482, 6.433, 9.741], [0.224, 9.252, 5.632], [7.529, 7.691, 9.745], [6.677, 8.81, 7.547], [5.987, 9.306, 12.24], [1.114, 0.074, 6.085], [10.056, 5.0, 5.777], [2.691, 8.866, 8.337], [0.391, 0.531, 7.453], [1.787, 0.333, 13.231], [3.459, 3.738, 11.271], [0.072, 7.45, 7.752], [1.223, 1.496, 5.304], [10.083, 6.029, 9.889], [1.049, 1.988, 11.153], [8.544, 4.627, 5.272], [3.15, 9.135, 9.908], [0.797, 4.043, 5.296], [5.507, 1.195, 11.298], [3.434, 2.932, 5.588], [7.111, 10.182, 9.982], [5.918, 7.465, 7.065], [4.088, 4.281, 7.687], [10.306, 6.548, 5.294], [3.271, 5.246, 11.93], [8.363, 1.619, 7.638], [0.286, 5.98, 8.432], [9.641, 3.509, 9.949], [2.669, 10.062, 6.138], [8.46, 3.502, 12.881], [9.507, 0.617, 8.26], [7.537, 9.067, 8.893], [5.611, 6.534, 8.358], [2.092, 7.518, 6.124], [8.942, 9.605, 8.365], [4.738, 3.371, 6.49], [6.947, 3.226, 12.264], [9.686, 0.944, 9.827], [7.131, 2.637, 8.028], [1.788, 3.089, 7.55], [3.194, 2.415, 12.172], [5.706, 2.26, 7.261], [6.842, 6.506, 6.128], [5.062, 9.147, 14.74], [4.737, 9.462, 9.896], [10.021, 2.171, 10.802], [5.676, 8.301, 13.535], [7.514, 5.214, 9.991], [4.981, 3.716, 10.744], [2.983, 7.72, 10.76], [5.381, 6.494, 10.895], [2.516, 10.421, 10.679], [2.162, 1.067, 11.898], [9.04, 4.92, 10.472], [1.808, 2.898, 5.912], [3.081, 8.616, 6.772], [5.288, 5.59, 19.071], [3.534, 9.229, 24.637], [1.644, 0.482, 18.973], [7.034, 9.227, 24.633], [8.848, 5.737, 18.941], [1.777, 7.058, 20.495], [1.709, 5.721, 18.927], [5.284, 2.829, 24.2], [3.698, 2.953, 20.394], [5.299, 1.704, 20.565], [8.873, 0.485, 19.006], [10.527, 8.213, 20.848], [5.287, 4.299, 22.809], [8.786, 4.298, 22.818], [10.542, 4.379, 19.47], [3.542, 6.786, 24.582], [8.883, 8.478, 18.881], [1.783, 4.302, 22.821], [8.783, 2.825, 24.204], [3.689, 9.846, 17.14], [7.015, 0.423, 20.909], [10.533, 6.785, 24.589], [8.765, 7.089, 20.503], [1.803, 1.826, 20.452], [6.906, 9.62, 17.095], [5.526, 1.051, 18.698], [3.453, 5.666, 20.945], [3.537, 3.978, 24.629], [8.788, 1.572, 22.618], [7.116, 9.65, 19.077], [5.292, 6.827, 22.623], [1.776, 1.576, 22.623], [3.953, 3.558, 17.478], [7.036, 5.416, 23.106], [1.781, 9.547, 22.824], [8.787, 6.825, 22.627], [10.55, 2.937, 20.886], [5.282, 9.547, 22.817], [10.532, 3.976, 24.637], [3.382, 4.499, 19.117], [7.195, 4.504, 19.167], [5.285, 8.078, 24.21], [5.267, 7.107, 20.476], [1.784, 8.081, 24.217], [10.534, 5.417, 23.113], [3.565, 0.419, 20.83], [7.035, 1.533, 24.569], [8.784, 8.077, 24.214], [5.283, 1.572, 22.618], [10.532, 0.444, 20.993], [8.786, 9.544, 22.819], [7.035, 6.783, 24.583], [3.355, 9.604, 19.08], [1.782, 2.829, 24.207], [7.109, 5.698, 20.959], [7.035, 0.161, 23.1], [1.786, 6.828, 22.632], [10.532, 9.228, 24.641], [3.532, 0.164, 23.106], [7.031, 3.975, 24.63], [10.514, 9.644, 19.445], [3.453, 8.158, 20.647], [1.628, 3.223, 18.949], [10.536, 5.68, 20.995], [3.532, 1.537, 24.574], [10.532, 0.165, 23.107], [8.767, 1.828, 20.484], [3.537, 5.418, 23.107], [6.885, 2.977, 20.46], [10.53, 1.534, 24.58], [6.716, 3.671, 17.445], [7.071, 8.182, 20.622], [1.644, 8.46, 18.868], [5.588, 4.585, 14.675], [8.581, 1.614, 16.24], [5.326, 10.116, 16.291], [8.939, 3.23, 18.986], [8.317, 6.968, 16.226], [8.479, 3.708, 14.416], [9.18, 8.792, 12.177], [4.317, 7.394, 13.054], [5.385, 2.414, 17.334], [2.244, 1.815, 15.858], [5.388, 1.414, 15.837], [2.264, 8.492, 14.989], [5.246, 8.699, 19.103]]}, "run_times": ["melt and quench of 2 cells with the learned potential PET-MAD, 64 runs (158 atoms): 3,193 to 6,081 s each on 4 vCPUs (AMD EPYC).", "r²SCAN relaxation, 125 runs (158 atoms): 126 to 1,366 s each on 16 vCPUs (AMD EPYC, Intel Xeon).", "HSE06 single point, 4 runs (158 atoms): 643 to 978 s each on 16 vCPUs (AMD EPYC, Intel Xeon)."]}